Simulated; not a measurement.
{"formula": "Nb2CP", "space_group": "P6_3/mmc", "property": "vacancy", "of": {"defect": "P vacancy", "charge": 0}, "method": {"name": "r²SCAN supercell, relaxed in a fixed cell", "program": "dft", "known_error": "In 25 pure metals the vacancy's energy was 0.3 eV from the measured one on average and up to 1.1 eV off; no alloy or metallic compound was checked, and of magnetic compounds only two oxides, whose O vacancies were 0.3 and 0.9 eV too high."}, "notes": ["It is in a supercell of 72 atoms that repeats every 9.9 Å.", "In the compound the chemical potential of P is at most its element's, and wherever it is lower, the vacancy costs less by as much."], "caution": "Some of these results are doubtful; see the notes after them.", "values": {"formation_energy_with_its_atom_put_in_its_element_eV": 2.5, "the_same_with_no_atom_moved_eV": 2.8, "element_as": "black P (space group Cmce; measured enthalpies usually start from red P or else from white P, which lies higher)", "change_of_net_moment_muB": 0.0}, "structure": {"cell": {"a": 3.305, "c": 11.549}, "sites": [["Nb", "4f", "1/3", "2/3", 0.5996], ["C", "2a", 0, 0, 0], ["P", "2c", "1/3", "2/3", 0.25]], "relaxed_in": "r²SCAN", "starting_structure": "a calculated one from the Materials Project"}, "ground_state": {"method": "r²SCAN", "program": "dft", "energy_above_hull_meV_per_atom": 11, "magnetic_order": "none"}, "notes_on_the_results": {"notes": ["The energy with no atom moved is rough, since it adds the gain by relaxing as found on the relaxation's coarser k-points.", "Relaxing moves the nearest atoms: 6 Nb by 0.05 Å outwards.", "The final run's finer k-points raised the vacancy's energy by 0.09 eV, which is included. A learned potential (PET-OMat) gave DFT its first guess, and found no other low minimum by pushing the atoms around this vacancy."]}, "run_times": {"this_property": ["The learned potential PET-OMat, relaxations of a supercell with a vacancy (71 atoms, 1 defect position): 42 s on 16 vCPUs (AMD EPYC).", "r²SCAN relaxation in a fixed cell, 2 runs (3×3×3 k-mesh, 4 steps): 31 s (71 atoms) and 40 s (72 atoms) on 16 vCPUs (AMD EPYC).", "r²SCAN single point, 4 runs (71 atoms): from 17 s (3×3×3 k-mesh) to 50 s (180 k-points) on 16 vCPUs (AMD EPYC), summing to 2.7 min.", "r²SCAN single point, 2 runs (8 atoms): 7 s (243 k-points) and 15 s (1,620 k-points) on 4 vCPUs (AMD EPYC).", "Together these used 75 vCPU-minutes.", "Its runs, timed or not, include those on the perfect crystal, but not any shared ones behind its element's energy."]}}